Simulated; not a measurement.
{"formula": "GaTiSbO6", "space_group": "P4_2nm", "property": "spin–orbit splittings at the band edges", "method": {"name": "r²SCAN with spin–orbit coupling", "program": "dft", "known_error": "In our tests on 11 semiconductors with no atom heavier than tellurium, r²SCAN's split-off energies were typically 5% under the measured ones (in Carrier and Wei, arXiv:cond-mat/0403409), while its gaps are usually too narrow, and its spin splittings have had only one test against measurement (Sakano et al., arXiv:1205.3005)."}, "notes": ["The bands, and so the gap, were made self-consistent with spin–orbit coupling, with no atom moved.", "The remaining notes are on the crystal's structure and ground state.", "The gap in r²SCAN is typically 20 to 30% too narrow, by our tests."], "values": {"r²SCAN_gap_without_the_coupling_eV": 2.12, "r²SCAN_gap_with_the_coupling_eV": 2.12, "valence_top_at": "Γ", "conduction_bottom_at": "Γ", "valence_spin_splitting_meV": 0, "valence_spin_splitting_coefficient_α_eV_Å": "under 0.05", "conduction_spin_splitting_meV": 0, "conduction_spin_splitting_coefficient_α_eV_Å": "under 0.05"}, "structure": {"cell": {"a": 4.601, "c": 9.058}, "sites": [["Ga", "2a", 0, 0, 0], ["Ti", "2a", 0, 0, 0.3315], ["Sb", "2a", 0, 0, 0.6673], ["O", "4c", 0.1945, 0.1945, 0.1687], ["O", "4c", 0.1947, 0.1947, 0.4989], ["O", "4c", 0.197, 0.197, 0.8333]], "relaxed_in": "r²SCAN", "starting_structure": "a calculated one from the Alexandria database"}, "ground_state": {"method": "r²SCAN", "program": "dft", "energy_above_hull_meV_per_atom": 12, "magnetic_order": "none"}, "notes_on_the_results": {"notes": ["Without the coupling, neither edge is a threefold level that lies clear of the other bands, so no split-off energy is given.", "Spins at the valence edge: the band's two branches lie within 1 meV of each other. Near Γ they have no splitting that is linear in k, or one with a coefficient under 0.05 eV Å.", "Spins at the conduction edge: the band's two branches lie within 1 meV of each other. Near Γ they have no splitting that is linear in k, or one with a coefficient under 0.05 eV Å. The fit gives about 0.006, which is too small to be resolved here."]}, "run_times": {"this_property": ["r²SCAN+SOC single point with band energies (18 atoms, 75 k-points, with a search for the band edges over many further k-points): 37 s on 16 vCPUs (AMD EPYC)."]}}